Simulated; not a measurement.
{"material": "CuTe on Ge(111)", "family": "metallic compounds on silicon and germanium", "design": {"semiconductor": "Ge", "face": "(111)", "contact": "CuTe"}, "name": "CuTe on Ge(111)", "semiconductor": "Ge", "semiconductor_face": "(111)", "contact": "CuTe", "contact_structure": "relaxed from COD 1526237", "contact_space_group": "Pmmn", "spin": "none, so any magnetic order is left out", "terminating_element": null, "segregated_element": null, "method": "Periodic cells of alternating semiconductor and contact, each with two interfaces and its own orientation of the contact, which takes the strain. The learned potential PET-MAD chose each cell's endings and arrangement. Our DFT code then relaxed all but the semiconductor's middle in r²SCAN (PAW, 480 eV). A barrier joins r²SCAN's Fermi level to the bulk's HSE06 band edges through the electrostatic potential in that middle, with spin–orbit coupling in the valence edge. It and the interface energy are means of the cell's two interfaces. The interface energy is against the bulk semiconductor and the strained contact, whose strain energy is the learned potential's, at the chemical potentials given, which are in the middle of any range that is left free, and against the pure element for any added atoms. That with no reservoir has each cell at the potentials that favour it least, of those that the two crystals allow. A relaxation has settled once its forces are under 0.12 eV/Å and the next step promises under 0.03 eV, or once they are under 0.35 eV/Å and two steps have gained under 0.03 eV.", "check_against_measurements": {"summary": "This method failed its comparison with measurements on such contacts. Against published barriers of 12 compound contacts on Si and Ge, half of them sputtered nitrides and most with one reading, it was 0.30 eV off (root mean square). The difference between two contacts was 0.36 eV off, which is worse than the 0.26 eV of predicting none, and had the right sign in only 7 of 18 pairs that differ by 0.2 eV or more. Three of the nitrides, including the worst miss, had an amorphous layer at the interface, which the calculation lacks, but it fails without them too. SiGe and interface energies are unchecked. So these values are this method's, and aren't known to be a real contact's.", "properties": {}}, "known_limit": "In the comparison with measurements, six of the seven contacts on Ge whose electron barriers were calculated under 0.35 eV measure 0.49 to 0.60 eV. So a low calculated electron barrier on Ge, or a high one for holes, is probably not a real contact's.", "notes": ["with one cell, the barrier is that of the arrangement found, and another search could give a different one", "every interface is clean and at 0 K; the search lets the outer 3 to 4 Å of each crystal mix, which for a reactive metal can take up most or all of the contact, as that may be only 11 Å thick", "the search is short and can miss the lowest arrangement, and the barriers have no image lowering or band bending", "the k-mesh is shifted to leave out the zone's centre, so states at a band's very edge aren't sampled; a negative barrier means that the Fermi level lies in the band, and its size is rough", "VASP supplied the band edges' small steps from the k-mesh to the true extrema, and the spin–orbit shift"], "caution": "Some of these results are doubtful; see the notes after them.", "electron_barrier_eV": 0.24, "hole_barrier_eV": 0.41, "hse06_band_gap_eV": 0.65, "interface_energy_J_per_m2": 0.18, "interface_energy_with_no_reservoir_J_per_m2": 0.18, "values_are": "means over the cells", "cells_without_a_result": 0, "barrier_standard_error_eV": 0.14, "barrier_standard_error_is": "from the 0.14 eV by which such a contact's cells usually scatter", "chemical_potentials_against_the_elements_eV": {"Ge": 0.0, "Cu": -0.08, "Te": -0.08}, "cells": [{"contact_face": "(100)", "contact_strains_percent": [0.1, -5.6], "area_angstrom2": 55.8, "formula": "Cu16Ge64Te16", "electron_barrier_eV": 0.24, "hole_barrier_eV": 0.41, "interface_energy_J_per_m2": 0.18, "k_mesh": [4, 4, 1], "largest_force_eV_per_angstrom": 0.047, "relaxation_settled": true, "thickest_mixed_layer_angstrom": 0.0, "contact_atoms": 32, "contact_atoms_over_3.6_angstrom_from_the_semiconductors": 24, "structure_from_the_learned_potential": {"lattice_angstrom": [[8.027, 0.0, 0.0], [-4.013, 6.951, 0.0], [-1.469, 4.469, 39.275]], "species": ["Cu", "Cu", "Cu", "Cu", "Te", "Te", "Te", "Te", "Ge", "Ge", "Ge", "Ge", "Ge", "Ge", "Ge", "Ge", "Ge", "Ge", "Ge", "Ge", "Ge", "Ge", "Ge", "Ge", "Ge", "Ge", "Ge", "Ge", "Ge", "Ge", "Ge", "Ge", "Ge", "Ge", "Ge", "Ge", "Ge", "Ge", "Ge", "Ge", "Ge", "Ge", "Ge", "Ge", "Ge", "Ge", "Ge", "Ge", "Ge", "Ge", "Ge", "Ge", "Ge", "Ge", "Ge", "Ge", "Ge", "Ge", "Ge", "Ge", "Ge", "Ge", "Ge", "Ge", "Ge", "Ge", "Ge", "Ge", "Ge", "Ge", "Ge", "Ge", "Te", "Te", "Te", "Te", "Cu", "Cu", "Cu", "Cu", "Te", "Te", "Cu", "Cu", "Cu", "Cu", "Te", "Te", "Te", "Te", "Cu", "Cu", "Cu", "Cu", "Te", "Te"], "cartesian_positions_angstrom": [[4.015, 6.865, -15.292], [0.005, 6.865, -15.293], [2.033, 1.231, -15.56], [6.046, 1.237, -15.57], [-2.013, 5.52, -14.513], [2.001, 5.518, -14.512], [4.046, 2.493, -14.552], [0.032, 2.494, -14.552], [-2.01, 5.811, -11.9], [2.002, 5.81, -11.901], [4.034, 2.327, -11.928], [0.021, 2.327, -11.927], [4.01, 6.968, -11.093], [-0.002, 6.969, -11.093], [2.026, 3.488, -11.082], [-1.989, 3.487, -11.082], [4.018, 6.951, -8.623], [0.003, 6.951, -8.624], [2.016, 3.47, -8.618], [-1.996, 3.471, -8.617], [6.023, 1.155, -7.789], [2.011, 1.155, -7.787], [0.009, 4.632, -7.789], [4.021, 4.631, -7.79], [2.007, 1.158, -5.325], [0.0, 4.634, -5.325], [6.02, 1.158, -5.325], [4.013, 4.634, -5.325], [4.013, 2.317, -4.506], [2.007, 5.793, -4.506], [0.0, 2.317, -4.506], [-2.007, 5.793, -4.506], [4.013, 2.317, -2.048], [2.007, 5.793, -2.048], [0.0, 2.317, -2.048], [-2.007, 5.793, -2.048], [-2.007, 3.476, -1.229], [-4.013, 6.951, -1.229], [2.007, 3.476, -1.229], [0.0, 6.951, -1.229], [6.02, 3.476, 1.229], [4.013, 6.951, 1.229], [2.007, 3.476, 1.229], [0.0, 6.951, 1.229], [0.0, 4.634, 2.048], [2.007, 1.158, 2.048], [4.013, 4.634, 2.048], [6.02, 1.158, 2.048], [0.0, 4.634, 4.506], [2.007, 1.158, 4.506], [4.013, 4.634, 4.506], [6.02, 1.158, 4.506], [2.007, 5.793, 5.325], [4.013, 2.317, 5.325], [-2.007, 5.793, 5.325], [0.0, 2.317, 5.325], [-0.006, 2.324, 7.787], [4.008, 2.324, 7.788], [2.001, 5.802, 7.789], [-2.012, 5.802, 7.788], [2.0, 3.484, 8.613], [6.014, 3.484, 8.613], [4.007, 0.008, 8.626], [-0.006, 0.008, 8.626], [1.996, 3.465, 11.073], [6.009, 3.464, 11.073], [4.007, -0.01, 11.096], [-0.008, -0.01, 11.096], [-0.012, 4.625, 11.91], [4.002, 4.625, 11.91], [1.999, 1.148, 11.908], [6.012, 1.149, 11.91], [-0.02, 4.551, 14.531], [3.994, 4.551, 14.531], [1.986, 1.556, 14.533], [5.999, 1.556, 14.533], [1.986, 5.957, 15.067], [-2.027, 5.957, 15.067], [3.993, 7.225, 15.569], [-0.02, 7.225, 15.569], [-0.02, 6.293, 17.982], [3.993, 6.294, 17.981], [1.988, 7.714, 17.279], [-2.026, 7.714, 17.279], [-0.033, 1.823, 18.814], [3.98, 1.823, 18.814], [1.976, 3.243, 17.931], [5.989, 3.242, 17.931], [-0.037, 8.285, 21.364], [3.976, 8.284, 21.363], [1.964, 9.713, 20.485], [-2.05, 9.713, 20.486], [-0.017, 3.781, 21.946], [3.998, 3.782, 21.944], [1.982, 5.246, 21.414], [5.996, 5.246, 21.412]]}, "structure_relaxed_in_r2scan": {"lattice_angstrom": [[8.027, 0.0, 0.0], [-4.013, 6.951, 0.0], [-0.286, 3.836, 39.514]], "species": ["Cu", "Cu", "Cu", "Cu", "Te", "Te", "Te", "Te", "Ge", "Ge", "Ge", "Ge", "Ge", "Ge", "Ge", "Ge", "Ge", "Ge", "Ge", "Ge", "Ge", "Ge", "Ge", "Ge", "Ge", "Ge", "Ge", "Ge", "Ge", "Ge", "Ge", "Ge", "Ge", "Ge", "Ge", "Ge", "Ge", "Ge", "Ge", "Ge", "Ge", "Ge", "Ge", "Ge", "Ge", "Ge", "Ge", "Ge", "Ge", "Ge", "Ge", "Ge", "Ge", "Ge", "Ge", "Ge", "Ge", "Ge", "Ge", "Ge", "Ge", "Ge", "Ge", "Ge", "Ge", "Ge", "Ge", "Ge", "Ge", "Ge", "Ge", "Ge", "Te", "Te", "Te", "Te", "Cu", "Cu", "Cu", "Cu", "Te", "Te", "Cu", "Cu", "Cu", "Cu", "Te", "Te", "Te", "Te", "Cu", "Cu", "Cu", "Cu", "Te", "Te"], "cartesian_positions_angstrom": [[4.113, 6.874, -15.092], [0.1, 6.874, -15.092], [2.094, 1.215, -15.442], [6.108, 1.215, -15.443], [-1.918, 5.515, -14.518], [2.095, 5.515, -14.518], [4.106, 2.484, -14.489], [0.093, 2.484, -14.489], [-1.969, 5.757, -11.905], [2.044, 5.757, -11.905], [4.06, 2.292, -11.884], [0.047, 2.292, -11.884], [4.051, 6.921, -11.094], [0.037, 6.921, -11.094], [2.05, 3.45, -11.056], [-1.964, 3.45, -11.056], [4.042, 6.932, -8.625], [0.028, 6.932, -8.625], [2.038, 3.458, -8.601], [-1.975, 3.458, -8.601], [6.044, 1.141, -7.789], [2.031, 1.141, -7.789], [0.027, 4.622, -7.784], [4.04, 4.622, -7.784], [2.007, 1.158, -5.325], [0.0, 4.634, -5.325], [6.02, 1.158, -5.325], [4.013, 4.634, -5.325], [4.013, 2.317, -4.506], [2.007, 5.793, -4.506], [0.0, 2.317, -4.506], [-2.007, 5.793, -4.506], [4.013, 2.317, -2.048], [2.007, 5.793, -2.048], [0.0, 2.317, -2.048], [-2.007, 5.793, -2.048], [-2.007, 3.476, -1.229], [-4.013, 6.951, -1.229], [2.007, 3.476, -1.229], [0.0, 6.951, -1.229], [6.02, 3.476, 1.229], [4.013, 6.951, 1.229], [2.007, 3.476, 1.229], [0.0, 6.951, 1.229], [0.0, 4.634, 2.048], [2.007, 1.158, 2.048], [4.013, 4.634, 2.048], [6.02, 1.158, 2.048], [0.0, 4.634, 4.506], [2.007, 1.158, 4.506], [4.013, 4.634, 4.506], [6.02, 1.158, 4.506], [2.007, 5.793, 5.325], [4.013, 2.317, 5.325], [-2.007, 5.793, 5.325], [0.0, 2.317, 5.325], [-0.011, 2.322, 7.782], [4.002, 2.322, 7.782], [1.998, 5.804, 7.785], [-2.015, 5.804, 7.785], [1.993, 3.487, 8.59], [6.006, 3.487, 8.59], [4.002, 0.011, 8.618], [-0.011, 0.011, 8.618], [1.988, 3.465, 11.04], [6.001, 3.465, 11.04], [3.997, -0.001, 11.084], [-0.016, -0.001, 11.084], [-0.021, 4.623, 11.862], [3.993, 4.623, 11.862], [1.992, 1.159, 11.89], [6.006, 1.159, 11.89], [-0.066, 4.555, 14.478], [3.948, 4.555, 14.478], [1.944, 1.56, 14.53], [5.958, 1.56, 14.53], [1.953, 5.962, 14.952], [-2.061, 5.962, 14.952], [3.943, 7.214, 15.54], [-0.071, 7.214, 15.54], [-0.064, 6.33, 18.003], [3.949, 6.33, 18.003], [1.944, 7.687, 17.266], [-2.069, 7.687, 17.267], [-0.091, 1.872, 18.938], [3.923, 1.872, 18.938], [1.927, 3.203, 17.941], [5.94, 3.202, 17.941], [-0.106, 8.361, 21.511], [3.908, 8.361, 21.511], [1.913, 9.724, 20.524], [-2.101, 9.724, 20.524], [-0.098, 3.88, 21.769], [3.915, 3.88, 21.769], [1.912, 5.332, 21.52], [5.926, 5.333, 21.519]]}}], "notes_on_the_results": {"notes": ["at electron barriers under 0.28 eV the Fermi level is inside r²SCAN's own conduction band, whose electrons may hold the barrier up", "in cell 1 the thin contact has sheared, changed its structure or lost its order, as most atoms in its middle have left its crystal's sites, and the interface energy includes what that gained", "the learned potential has this contact's own cell up to 4% from r²SCAN's, so its choice of cells, and the strain energy that the interface energy rests on, are less sure"]}, "run_times": ["structure search with the learned potential PET-MAD (96 atoms): 487 s on 16 vCPUs (AMD EPYC).", "r²SCAN relaxation in our DFT code (96 atoms): 132 s on 16 vCPUs (AMD EPYC).", "r²SCAN single point in our DFT code (96 atoms): 382 s on 16 vCPUs (AMD EPYC)."]}